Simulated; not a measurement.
{"film": "amorphous InGaZnO₄ (cooled at 270 K/ps)", "defect": "two H in an oxygen vacancy", "series": "Pairs of H in oxygen vacancies in amorphous InGaZnO₄ (cooled at 270 K/ps), from site to site", "method": "Plane-wave PAW DFT in our DFT code, at the one k-point (¼, ¼, ¼) and at the film's own fixed lattice. r²SCAN found the structures, with the middle of a smooth cutoff at 330 eV in the searches and then at 540 eV. HSE06, DD-PBE0 and HISS are single points at those structures, at 510 eV. DD-PBE0 has 1/ε∞ = 0.279 of exact exchange, by the film's calculated ε∞, and HISS is a double range-separated hybrid. An even number of electrons was relaxed without spin, and then tested for a lower magnetic state in r²SCAN, but in the hybrids only at saddles with a narrow gap. \"HSE06, relaxed\" is no single point, but has each structure converged again in HSE06. At each charge DFT relaxed starting structures about the site, and for a full shell that stayed there a learned potential proposed more. The lowest form at the site was taken, which needn't be the lowest in the cell. Where hops were searched, it then settled, step by step, into any lower minimum that it reaches with its electrons kept, either over less than 0.2 eV or, if that minimum is no hop away, by a way no higher than its lowest hop. Values are for the settled form unless they say otherwise. At charge 0 only forms with both H on metals were searched, and others may lie lower. At +2, which was searched less widely, the pair is H₂, or one H on metal with a hydroxyl near it. A formation energy has the Fermi level at the conduction edge, counts O from ½O₂ and H from ½H₂ at rest, and has Kumagai and Oba's correction for a charge's images. A level (q/q′) is the Fermi level at which those charges tie. Levels are counted from the same method's conduction edge in the perfect cell, with its atoms at rest, so a negative one is in the gap and a positive one in the band. That edge is at Γ, from a 2×2×2 mesh. Electrons that spread over more than a quarter of the atoms are the band's, and give no value. Atoms' shares and charges, lengths and harmonic wavenumbers are r²SCAN's. A free energy adds the ideal gas and three modes for each atom that comes or goes, and no other change in the film's vibrations or edges. To see whether the glass itself had relaxed, each full shell's form was undone, with any missing O put back in the best of up to 25 holes. A form one hop away wasn't, and may include such a gain. It's the end of one of the lowest few hops, and others may end lower. In, Ga and Zn count as bonded to O within 2.65, 2.35 and 2.5 Å, and to H within 2.45, 2.2 and 2.25. A bond to O is broken or made if it passes that by 0.15 Å on both sides. Coordinates are in Å from the O, the vacant site, the H or the middle of two H.", "film's_making": "The film is modelled by 8 cubic, periodic and stoichiometric cells of 168 atoms, with no surface and no hydrogen of their own. A learned potential cooled each from a melt, at 270 K/ps from 1,900 to 700 K, at no pressure. r²SCAN relaxed the cells to zero pressure, though a cube keeps a shear stress of about 1 GPa, and aged them: it put a vacancy (neutral, and +2) or a proton at each O, or a hydride beside each metal atom, relaxed, undid that and relaxed again, and kept any form that was over 0.04 eV lower with no O–O or metal–metal bond. A wider search can still find lower ones. A sputtered or ALD film isn't made so, and its structure may differ.", "known_errors": "At 34 sites r²SCAN's search was repeated with twice the effort and another seed. Of their 60 forms, 49 kept their energy within 0.05 eV. Seven came out lower, by up to 0.4 eV (about 30% of r²SCAN's gap), and four higher, by up to 0.75. Forms in five compositions were relaxed again in cells eight times as large, in r²SCAN at the lower cutoff and with no new search. Some bare vacancies then gave their electrons to the band, and fell by 0.4 to 1.5 eV (30% of r²SCAN's gap or more), so the small cell can hold forms that a film wouldn't. They were all three neutral ones whose filled level lay within 0.3 eV of the conduction edge, three of 13 from there to 0.7, and seven of nine at +1 within 0.6, but none of 13 deeper forms. With electrons kept at the defect, 39 levels moved by 0.05 eV (root mean square; 4% of that gap), and 81 formation energies by 0.06, but 20 others, in which more than five atoms move over 0.5 Å, by 0.18 (15%). At the same structures, 16 r²SCAN levels differed in VASP by 0.04 eV, and 40 formation energies by 0.07 (root mean squares; 3 and 5% of the gap). From each method's conduction edge, 29 levels lay on average 0.57 eV higher in r²SCAN than in the RPA with G₀W₀'s edge, and 0.40 higher in HSE06 (19 and 14% of G₀W₀'s gap). DD-PBE0's and HISS's differed from the RPA's by 2 and 5% of it (root mean squares), though their gaps are 17% wider.", "lab_check": "We found no measured thermodynamic level or formation energy of this defect in an amorphous film, so those and their trends with composition are unchecked. HSE06's gap of amorphous InGaZnO₄ is 21% under measured ones, and DD-PBE0's and HISS's are 8 to 9% over.", "cell": {"atoms": "In24 Ga24 Zn24 O96", "side_Å": 12.96, "film's_density_g/cm³": 5.75}, "site": "cell 8, site 125 (Zn3), an O that was chosen at random, apart from its cell's others, but its defect then led to a lower form of the cell, in which it needn't be a typical one", "that_O_in_the_perfect_film": {"its_metals_(and_how_many_O_each_has)": "Zn at 1.81 Å (3 O), Zn at 1.95 Å (4 O), Zn at 1.95 Å (4 O)", "Bader_charge_e": -1.24, "electron's_potential_energy_over_the_mean_at_O_eV": 0.39, "atoms_within_3.5_Å_xyz": "O 0.00 0.00 0.00; Zn -0.55 1.72 0.18; Zn 1.69 0.03 -0.97; Zn -1.58 -1.07 0.40; O -2.03 -1.51 -1.58; O 1.30 -1.28 -2.52; O 2.06 -1.73 1.66; Zn -0.58 -1.28 -2.84; O -0.11 2.87 -1.50; O -2.69 1.50 -1.17; O -1.05 -3.02 0.80; O 3.47 -0.26 -0.30"}, "cell's_gap_eV": {"r²SCAN": 1.39, "HSE06": 2.48, "DD-PBE0": 3.44, "HISS": 3.37, "HSE06, relaxed": 2.54}, "calculated_static_permittivity_in_the_correction": 12.3, "charges": [{"charge": "+2", "starting_structures": "31", "hydrogen_is": "one H on metal and a hydroxyl", "hydrogen": [{"nearest_O_Å": 2.894, "its_metals": "Zn at 1.62 Å (3 O), Zn at 1.72 Å (4 O)", "other_H_Å": 3.09, "Bader_charge_e": -0.4}, {"nearest_O_Å": 0.977, "next_O_Å": 2.14, "between_those_O_Å": 3.11, "nearest_O's_metals": "In at 2.10 Å (6 O), In at 2.13 Å (5 O)", "other_H_Å": 3.09, "Bader_charge_e": 0.62}], "from_the_chosen_site_Å": 1.63, "film's_change": {"furthest_move": "Zn by 1.91 Å", "move_over_0.5_Å": "3 Zn and 1 Ga", "bonds_broken": "1 Ga–O and 3 Zn–O", "bonds_made": "1 In–O and 2 Zn–O"}, "atoms_within_3.5_Å_xyz": "H -1.03 0.60 -0.98; H 1.03 -0.60 0.98; O 1.41 -0.90 0.13; Zn -2.25 -0.62 -0.89; O 0.41 0.41 2.77; In 0.55 -2.80 -0.25; Zn -1.46 2.09 -1.43; O -1.54 -2.49 -0.68; O -2.46 -0.90 1.56; O -0.09 -2.52 1.80; Ga -0.22 2.10 2.47; Zn 1.63 0.66 -2.82; O -1.91 2.23 1.76", "H's_wavenumbers_cm⁻¹": [3539, 1585, 1010, 997, 680, 510], "formation_energy_eV": {"r²SCAN": 1.59, "HSE06": 1.83, "DD-PBE0": 2.63, "HISS": 2.61, "HSE06, relaxed": 1.95}, "of_which_the_images'_correction_in_r²SCAN_eV": 0.41, "to_add_for_a_free_energy_eV": {"for its O, against 0.2 bar of O₂": {"100 °C": -0.38}, "for its H, against 0.05 bar of H₂": {"100 °C": 0.75}, "note": "Those two gases can't be in equilibrium together. In H₂, water sets a far lower potential for O, which wasn't calculated."}}, {"charge": "+1", "starting_structures": "2, of which 1 trapped their charge elsewhere in the film and 1 gave electrons to the conduction band", "no_form": "r²SCAN found none here, and the hybrids weren't tried."}, {"charge": "0", "starting_structures": "38", "hydrogen_is": "two H on metals", "hydrogen": [{"nearest_O_Å": 2.927, "its_metals": "Zn at 1.61 Å (3 O), Zn at 1.64 Å (2 O)", "other_H_Å": 2.566, "Bader_charge_e": -0.41}, {"nearest_O_Å": 2.713, "its_metals": "Zn at 1.62 Å (3 O), Zn at 1.65 Å (2 O)", "other_H_Å": 2.566, "Bader_charge_e": -0.4}], "from_the_chosen_site_Å": 0.9, "film's_change": {"furthest_move": "Zn by 0.51 Å", "move_over_0.5_Å": "1 Zn"}, "H's_wavenumbers_cm⁻¹": [1922, 1713, 1088, 683, 525, 350], "formation_energy_eV": {"r²SCAN": 2.58, "HSE06": 2.48, "DD-PBE0": 2.48, "HISS": 2.6, "HSE06, relaxed": 2.48}, "to_add_for_a_free_energy_eV": {"for its O, against 0.2 bar of O₂": {"100 °C": -0.38}, "for its H, against 0.05 bar of H₂": {"100 °C": 0.61, "250 °C": 0.84}, "note": "Those two gases can't be in equilibrium together. In H₂, water sets a far lower potential for O, which wasn't calculated."}}], "level_(+2/0)_from_the_conduction_edge_eV": {"r²SCAN": 0.49, "HSE06": 0.33, "DD-PBE0": -0.07, "HISS": 0.0, "HSE06, relaxed": 0.26}, "stable_charge_at_the_conduction_edge,_before_any_hop": {"r²SCAN": "+2", "HSE06": "+2", "DD-PBE0": "0", "HISS": "0", "HSE06, relaxed": "+2"}, "those_methods_agree_on_it": false, "notes": ["Adding this defect and undoing it lowered the cell by 1.90 eV in r²SCAN, so the search began again from the lower cell, in which the chosen O may have moved, and all values are counted from that."], "note_on_the_runs": "A run of rough relaxations has up to four, with the time of all and the steps of the longest.", "run_times": ["rough r²SCAN relaxations of a search, in our DFT code, 125 runs (168 to 169 atoms): 49 to 1,506 s each on 8 vCPUs (AMD EPYC, Intel Xeon).", "relaxations with a learned potential, and not DFT, 8 runs (169 atoms): 5 to 10 s each on one shared H100.", "r²SCAN relaxation and single point, in our DFT code, 6 runs (168 to 169 atoms): 166 to 395 s each on 8 vCPUs (AMD EPYC, Intel Xeon).", "single points in HSE06, DD-PBE0, HISS, with the search for lower states, in our DFT code, 3 runs (168 to 169 atoms): 38 to 45 s each on one H200.", "HSE06 relaxation and single point, in our DFT code, 2 runs (168 to 169 atoms): 20 to 28 s each on one H200.", "r²SCAN force constants by finite differences, in our DFT code, 3 runs (168 to 169 atoms): 298 to 448 s each on 8 vCPUs (AMD EPYC, Intel Xeon).", "HSE06 relaxation and single point, in our DFT code (169 atoms): 24 s on one H100.", "the molecule O₂ in each method, in our DFT code (2 atoms): 69 s on one H200.", "the molecule H₂ in each method, in our DFT code (2 atoms): 52 s on one H200.", "single points in r²SCAN, HSE06, DD-PBE0, HISS, with the search for lower states, in our DFT code (168 atoms): 115 s on one H200.", "single points in HSE06, with the search for lower states, in our DFT code (168 atoms): 36 s on one H200."]}